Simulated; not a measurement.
{"formula": "V6O11", "space_group": "P-1", "property": "surface energy and work function", "of": {"face": "(1 0 2)", "termination": "V2O2, with O at 0.18 Å beneath it as cut"}, "method": {"name": "r²SCAN on a slab", "program": "dft", "known_error": "In our r²SCAN tests on four faces of Fe and Ni, work functions were 0.25 to 1.0 eV too low, and Fe's mean surface energy matched measurement; other magnets' are untested."}, "notes": ["The slab was started in the crystal's magnetic order, and no other was tried at the face.", "The surface stress is rough: in our test on one face of a metal, it went from 0.8 to 1.9 N/m with the mesh and the thickness.", "The moments are sizes, for each element's outermost atoms, however deep those lie. Each is within a sphere whose radius is about 0.4 of its atom's shortest bond, so a change in that bond at the face changes the value by that alone.", "The cut breaks 22.7 V–O (1.91 to 2.20 Å) bonds per nm², for the two new faces together.", "The slab's atoms weren't shaken in DFT, so any distortion that orders the orbitals at the face may have been missed. In our tests with a U on six faces whose ions have a choice of orbitals, shaking lowered two surface energies, by 12 and 23%.", "The slab is bare and stoichiometric. A learned potential (PET-OMat) chose its cut and starting positions, from which r²SCAN relaxed it, with its middle held. A reconstruction may have been missed, and no other thickness was tried.", "The remaining notes are on the crystal's structure and ground state.", "Without a U, r²SCAN can turn an insulating oxide or halide with moments into a metal.", "r²SCAN can give a metal moments that are too large, or that the real one lacks, and can choose the wrong order."], "caution": "Some of these results are doubtful; see the notes after them.", "values": {"surface_energy_J_per_m2": 1.14, "work_function_eV": 4.65, "tensile_surface_stress_averaged_over_directions_N_per_m": 1.8, "outer_atoms_move_out_from_slab_middle_A": {"O": {"least": 0.21, "greatest": 0.43}, "V": -0.2}, "moment_within_spheres_of_topmost_atoms_μB": {"V": 1.25}, "their_moment_within_spheres_in_the_crystal_μB": {"V": 1.16}}, "structure": {"cell": {"a": 5.475, "b": 6.964, "c": 9.569, "alpha": 89.76, "beta": 79.42, "gamma": 71.17}, "sites": [["V", "2i", 0.1789, 0.2991, 0.0638], ["V", "2i", 0.1902, 0.7977, 0.061], ["V", "2i", 0.2484, 0.3557, 0.4106], ["V", "2i", 0.2137, 0.865, 0.4149], ["V", "2i", 0.312, 0.9315, 0.7553], ["V", "2i", 0.2987, 0.4249, 0.7487], ["O", "2i", 0.0092, 0.5965, 0.1086], ["O", "2i", 0.0458, 0.9228, 0.2444], ["O", "2i", 0.1044, 0.1461, 0.4701], ["O", "2i", 0.1223, 0.4814, 0.6091], ["O", "2i", 0.1887, 0.7013, 0.8551], ["O", "2i", 0.2134, 0.0405, 0.9672], ["O", "2i", 0.3341, 0.2428, 0.2135], ["O", "2i", 0.3658, 0.5802, 0.3473], ["O", "2i", 0.3989, 0.8029, 0.5742], ["O", "2i", 0.4453, 0.1371, 0.7032], ["O", "2i", 0.4837, 0.321, 0.9319]], "relaxed_in": "r²SCAN", "starting_structure": "a calculated one from the Materials Project", "slab": {"atoms": 102, "thickness_A": 11.5, "surface_cell": {"a": 6.96, "b": 13.15, "gamma": 105.4}}}, "ground_state": {"method": "r²SCAN", "program": "dft", "energy_above_hull_meV_per_atom": 0, "magnetic_order": "ferromagnetic"}, "notes_on_the_results": {"notes": ["In r²SCAN+U (U = 1 eV on V) the crystal has a gap of 0.39 eV. Here it's relaxed and cut without the U, which our slabs keep only for closed shells, or for magnets with a clear gap. The slab's d or f electrons may still have settled in other orbitals than the crystal's, which isn't checked directly.", "Another cut of this face gives 1.1 J/m².", "The remaining notes are on the crystal's structure and ground state.", "Learned potentials relaxed some other structures of this formula and put them higher, and DFT didn't calculate them, so one may still be lower."]}, "run_times": {"this_property": ["The learned potential PET-OMat, first guess at the structure, which DFT may not use (34 atoms): 13 s on 4 vCPUs (AMD EPYC).", "The learned potential PET-OMat, screening and relaxations of candidate slabs, 5 runs: from 8 s (at most 96 atoms) to 8.6 min (at most 165 atoms, 9 faces) on 16 vCPUs (AMD EPYC), summing to 15 min.", "r²SCAN relaxation in a fixed cell, 4 runs (spin-polarised, cell with vacuum): from 4.0 min (68 atoms, 42 k-points, 7 steps) to 14 min (136 atoms, 18 k-points, 11 steps) on 16 vCPUs (AMD EPYC), summing to 31 min.", "r²SCAN relaxation in a fixed cell (136 atoms, 18 k-points, spin-polarised, cell with vacuum, 8 steps): 7.2 min on 32 vCPUs (AMD EPYC).", "r²SCAN single point, 3 runs (spin-polarised): from 3.8 min (34 atoms, 736 k-points) to 7.8 min (136 atoms, 32 k-points, cell with vacuum) on 32 vCPUs (AMD EPYC), summing to 17 min.", "r²SCAN single point, 5 runs (spin-polarised): from 3.1 min (34 atoms, 560 k-points) to 6.8 min (102 atoms, 40 k-points, cell with vacuum) on 16 vCPUs (AMD EPYC), summing to 22 min.", "Together these used 31 vCPU-hours.", "These runs were for 5 cuts of its faces together."]}}